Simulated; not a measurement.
{"formula": "Nb2MoCu", "space_group": "P4/mmm", "property": "Bader charges", "method": {"name": "r²SCAN, with Bader's analysis of the density", "program": "our DFT code", "known_error": "In our tests on over 100 crystals, our DFT code's and VASP's mean charges of an element differed by 0.01 e in the median, and by about 0.3 e at most, in perchlorates, where our DFT code's match a calculation with all the electrons."}, "notes": ["A Bader charge is not an oxidation state: in a salt it's usually smaller, and in an alloy it also counts how the atoms share the space.", "Our own script averages the atoms' charges, and gives any maximum of the density on a bond between two like atoms of a non-metal or metalloid to those atoms.", "Electrons between the atoms, as in an electride, count as an atom's unless the density has a maximum there."], "structure": {"cell": {"a": 3.258, "c": 5.982}, "sites": [["Nb", "2g", 0, 0, 0.252], ["Mo", "1c", 0.5, 0.5, 0], ["Cu", "1d", 0.5, 0.5, 0.5]], "relaxed_in": "r²SCAN", "starting_structure": "a calculated one from the Alexandria database"}, "values": {"mean_charges_e": {"Nb": 0.71, "Mo": -0.57, "Cu": -0.85}, "mean_basin_volumes_Å3": {"Nb": 15.2, "Mo": 17.8, "Cu": 15.3}}, "ground_state": {"method": "r²SCAN", "program": "our DFT code", "energy_above_hull_meV_per_atom": 88, "magnetic_order": "none"}, "run_times": {"this_property": ["Our DFT code, r²SCAN single point with Bader charges (4 atoms, 3,200 k-points): 31 s on 4 vCPUs (Intel Xeon)."]}}